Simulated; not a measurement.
{"formula": "Cs2BiSb2", "space_group": "Fmmm", "property": "Bader charges", "method": {"name": "r²SCAN+rVV10, with Bader's analysis of the density", "program": "our DFT code", "known_error": "In our tests on over 100 crystals, our DFT code's and VASP's mean charges of an element differed by 0.01 e in the median, and by about 0.3 e at most, in perchlorates, where our DFT code's match a calculation with all the electrons."}, "notes": ["A Bader charge is not an oxidation state: in a salt it's usually smaller, and in an alloy it also counts how the atoms share the space.", "Our own script averages the atoms' charges, and gives any maximum of the density on a bond between two like atoms of a non-metal or metalloid to those atoms.", "The values leave out spin–orbit coupling.", "The remaining notes are on the crystal's structure and ground state.", "Without spin–orbit coupling, the gap in r²SCAN+rVV10 of a compound of Pb, Bi or Po can be far wider than the real one, as it is in PbTe and Bi₂Te₃."], "structure": {"cell": {"a": 9.906, "b": 11.638, "c": 16.482}, "sites": [["Cs", "8f", 0.25, 0.25, 0.25], ["Cs", "8h", 0, 0.2508, 0], ["Bi", "8i", 0, 0, 0.3273], ["Sb", "16n", 0.2494, 0, 0.416]], "relaxed_in": "r²SCAN+rVV10", "starting_structure": "a calculated one, made by putting other elements into a structure from the Materials Project or the Crystallography Open Database and relaxing it with the learned potential PET-OMat"}, "values": {"mean_charges_e": {"Cs": 0.72, "Bi": -0.4, "Sb": -0.52}, "mean_basin_volumes_Å3": {"Cs": 42.8, "Bi": 50.8, "Sb": 49.7}}, "ground_state": {"method": "r²SCAN+rVV10", "program": "our DFT code", "energy_above_hull_meV_per_atom": 30, "magnetic_order": "none"}, "run_times": {"this_property": ["Our DFT code, r²SCAN+rVV10 single point with Bader charges (10 atoms, 96 k-points): 54 s on 4 vCPUs (Intel Xeon)."]}}